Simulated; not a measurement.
{"formula": "Ti5O8", "space_group": "P1", "property": "magnetic ground state among collinear orders", "method": {"name": "r²SCAN+U (U = 1.4 eV on Ti)", "program": "dft", "known_error": "On oxides and halides with a U in our tests, it told rightly whether a magnet has a net moment or is an antiferromagnet in 158 of 184, missed measured ordered moments by 0.3 μB on average, and gave an order to 10 of 11 that really have none. Its competing phases and elements may have used any of our builds. Put on one zero, their energies agreed within 0.13 meV per atom in nine of ten, but about one magnetic run in fifty ended in another state."}, "notes": ["The moments are spins alone, and a site's is that within a sphere whose radius is about 0.4 of its atom's shortest bond.", "A label such as Ti1 counts that element's sites, in the structure's order.", "A U can give moments to a compound with one d electron that really has none, as it does the metal SrVO₃, and VO₂, whose ions really pair."], "caution": "Some of these results are doubtful; see the notes after them.", "values": {"magnetic_order": "ferrimagnetic", "kind_of_order_is_decided_in_this_method": false, "net_moment_μB_per_formula_unit": 2.67, "magnetisation_T": 0.22, "site_moments_μB": {"Ti1": 0.7, "Ti2": -0.58, "Ti3": 0.63, "Ti4": 0.64, "Ti5": 0.07, "Ti6": 0.59, "Ti7": 0.15, "Ti8": 0.69, "Ti9": -0.55, "Ti10": 0.66, "Ti11": 0.67, "Ti12": 0.6, "Ti13": 0.63, "Ti15": 0.67}, "list_of_orders": [{"order": "spins opposed in none of the Ti4–Ti8 pairs at 2.84 Å, none of the Ti6–Ti9 pairs at 2.86 Å, all of the Ti13–Ti2 pairs at 2.87 Å, none of the Ti15–Ti3 pairs at 2.89 Å, all of the Ti11–Ti2 pairs at 3.74 Å, all at 3.77 Å and none of the Ti1–Ti9 pairs at 3.78 Å", "energy_meV_per_magnetic_atom": -5.2}, {"order": "the ground state's order (spins opposed in none of the Ti4–Ti8 pairs at 2.84 Å, all of the Ti6–Ti9 pairs at 2.86 Å, all of the Ti13–Ti2 pairs at 2.87 Å, none of the Ti15–Ti3 pairs at 2.89 Å, all of the Ti11–Ti2 pairs at 3.74 Å, all at 3.77 Å and all of the Ti1–Ti9 pairs at 3.78 Å)", "energy_meV_per_magnetic_atom": -5.0}, {"order": "spins opposed in none of the Ti4–Ti8 pairs at 2.84 Å, none of the Ti6–Ti9 pairs at 2.86 Å, none of the Ti13–Ti2 pairs at 2.87 Å, all of the Ti15–Ti3 pairs at 2.89 Å, none of the Ti11–Ti2 pairs at 3.74 Å, none at 3.77 Å and none of the Ti1–Ti9 pairs at 3.78 Å", "energy_meV_per_magnetic_atom": -4.5}, {"order": "parallel spins", "energy_meV_per_magnetic_atom": 0}, {"order": "spins opposed in all of the Ti4–Ti8 pairs at 2.84 Å, all of the Ti6–Ti9 pairs at 2.86 Å, all of the Ti13–Ti2 pairs at 2.87 Å, all of the Ti15–Ti3 pairs at 2.89 Å, all of the Ti11–Ti2 pairs at 3.74 Å, all at 3.77 Å and all of the Ti1–Ti9 pairs at 3.78 Å", "energy_meV_per_magnetic_atom": 0.8}]}, "structure": {"cell": {"a": 5.59, "b": 9.075, "c": 9.072, "alpha": 68.39, "beta": 85.14, "gamma": 85.25}, "sites": [["Ti", "1a", 0, 0, 0], ["Ti", "1a", 0.0031, 0.2543, 0.2472], ["Ti", "1a", 0.0106, 0.7543, 0.7553], ["Ti", "1a", 0.0938, 0.1703, 0.6344], ["Ti", "1a", 0.0868, 0.8998, 0.405], ["Ti", "1a", 0.0962, 0.6464, 0.1613], ["Ti", "1a", 0.1022, 0.408, 0.8853], ["Ti", "1a", 0.5054, 0.2485, 0.7482], ["Ti", "1a", 0.5005, 0.7516, 0.251], ["Ti", "1a", 0.5008, 0.0134, 0.4935], ["Ti", "1a", 0.5001, 0.5033, 0.0054], ["Ti", "1a", 0.5867, 0.9074, 0.891], ["Ti", "1a", 0.5969, 0.1571, 0.1457], ["Ti", "1a", 0.6083, 0.4223, 0.4002], ["Ti", "1a", 0.6163, 0.6433, 0.6455], ["O", "1a", 0.1546, 0.3452, 0.7178], ["O", "1a", 0.1404, 0.8629, 0.2047], ["O", "1a", 0.1508, 0.9565, 0.5911], ["O", "1a", 0.1493, 0.4538, 0.0951], ["O", "1a", 0.288, 0.0493, 0.8402], ["O", "1a", 0.3097, 0.1089, 0.2886], ["O", "1a", 0.3085, 0.6049, 0.7992], ["O", "1a", 0.3302, 0.5402, 0.3358], ["O", "1a", 0.4342, 0.7143, 0.0454], ["O", "1a", 0.4488, 0.806, 0.4423], ["O", "1a", 0.4568, 0.2097, 0.5361], ["O", "1a", 0.4456, 0.3044, 0.9468], ["O", "1a", 0.6234, 0.4586, 0.5954], ["O", "1a", 0.6432, 0.8583, 0.7001], ["O", "1a", 0.6435, 0.9553, 0.0918], ["O", "1a", 0.6512, 0.3639, 0.1986], ["O", "1a", 0.7935, 0.6101, 0.2799], ["O", "1a", 0.8117, 0.0409, 0.3444], ["O", "1a", 0.8007, 0.1105, 0.7969], ["O", "1a", 0.8122, 0.5449, 0.8497], ["O", "1a", 0.9513, 0.7265, 0.5476], ["O", "1a", 0.934, 0.2831, 0.4443], ["O", "1a", 0.9479, 0.7981, 0.9466], ["O", "1a", 0.9525, 0.2139, 0.0418]], "relaxed_in": "r²SCAN+U (U = 1.4 eV on Ti)", "starting_structure": "a calculated one from the Materials Project"}, "ground_state": {"method": "r²SCAN+U", "program": "dft", "energy_above_hull_meV_per_atom": 30}, "notes_on_the_results": {"notes": ["By their coarse meshes of k-points, the list's energies can be several meV off.", "The magnetic order is undecided, since the lowest states are too close to rank with confidence. One of them has a net moment of 3.3 μB per formula unit, and the values are for another. Spins are opposed in all of the Ti6–Ti9 pairs at 2.82 Å and in all of the Ti13–Ti2 pairs at 2.84 Å.", "No state is clearly lower than this one, of those found from 50 collinear starts. The list's distances and energies, per magnetic atom, are from rougher runs with fewer k-points, on the structure relaxed from parallel spins. With the two compared states relaxed and with the full k-points, this state lies 7.0 meV per magnetic atom below parallel spins. The order that is lowest in the list has no final run to set against this one, so the pattern of the opposed spins is in doubt. The list leaves out further states, from −3.8 up. The atoms that count as magnetic here are 4/5 of the Ti.", "The electrons with a U may settle in several states, and this is the lowest that a search found in this cell."]}}